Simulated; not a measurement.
{"formula": "V8Rh", "space_group": "I4/mmm", "property": "Bader charges", "method": {"name": "r²SCAN, with Bader's analysis of the density", "program": "our DFT code", "known_error": "In our tests on over 100 crystals, our DFT code's and VASP's mean charges of an element differed by 0.01 e in the median, and by about 0.3 e at most, in perchlorates, where our DFT code's match a calculation with all the electrons."}, "notes": ["Sites are numbered by element in the order of the structure's list, and are given only where an element's atoms differ by 0.05 e or more.", "A Bader charge is not an oxidation state: in a salt it's usually smaller, and in an alloy it also counts how the atoms share the space.", "Our own script averages the atoms' charges, and gives any maximum of the density on a bond between two like atoms of a non-metal or metalloid to those atoms.", "Electrons between the atoms, as in an electride, count as an atom's unless the density has a maximum there."], "caution": "The crystal's structure or ground state is in some doubt; see the notes after the results.", "structure": {"cell": {"a": 8.923, "c": 2.987}, "sites": [["V", "8h", 0.3307, 0.3307, 0], ["V", "8i", 0.3339, 0, 0], ["Rh", "2a", 0, 0, 0]], "relaxed_in": "r²SCAN", "starting_structure": "a calculated one from the Open Quantum Materials Database"}, "values": {"mean_charges_e": {"V": 0.2, "Rh": -1.56}, "charges_of_unlike_sites_e": {"V1": 0.24, "V2": 0.15}, "mean_basin_volumes_Å3": {"V": 12.5, "Rh": 19.2}}, "ground_state": {"method": "r²SCAN", "program": "our DFT code", "energy_above_hull_meV_per_atom": 2, "magnetic_order": "ferromagnetic", "kind_of_order_is_decided_in_this_method": false}, "notes_on_the_results": {"notes": ["The remaining notes are on the crystal's structure and ground state.", "The magnetic order is undecided, since the lowest states are too close to rank with confidence. DFT often gives a metal weak moments that the real one lacks, so this one's may not be real."]}, "run_times": {"this_property": ["Our DFT code, r²SCAN single point with Bader charges (9 atoms, 768 k-points, spin-polarised): 2.3 min on 4 vCPUs (AMD EPYC)."]}}